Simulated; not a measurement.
{"formula": "SrPt2", "space_group": "Fd-3m", "property": "electron–phonon coupling and superconductivity", "method": {"name": "Harmonic phonons and their coupling to the electrons by linear response in PBEsol, with spin–orbit coupling, and then the isotropic Eliashberg equations, with an assumed μ* of 0.13, the conventional value (arXiv:cond-mat/9604124), which we take at the phonons' root mean square energy", "program": "dft", "known_error": "In our tests on 11 heavy superconductors it gave 0.4 to 3.4 times the measured transition temperatures, and typically 0.8 times."}, "notes": ["The mesh of phonons stands for a supercell 13 Å wide. The electrons' smearing of 0.4 eV, with which the phonons were calculated, can hide a weak charge-density wave. For the sums over the Fermi surface, the phonons and their coupling were interpolated onto a much denser mesh.", "Our own script gets the gap at 0 K, which is Δ and not 2Δ, from the isotropic transition by Mitrović's fit, the coherence length from that gap, and the penetration depth from λ and the plasma energy, as means over directions for a crystal without defects.", "It's in PBEsol since we don't run r²SCAN's linear response with spin–orbit coupling."], "caution": "Some of these results are doubtful; see the notes after them.", "structure": {"origin_choice": 2, "cell": {"a": 7.821}, "sites": [["Sr", "8a", 0.125, 0.125, 0.125], ["Pt", "16d", 0.5, 0.5, 0.5]], "relaxed_in": "r²SCAN", "starting_structure": "a calculated one from the Materials Project"}, "values": {"electron_phonon_coupling_lambda": 0.45, "lambda_by_the_element_that_moves": {"Sr": 0.09, "Pt": 0.36}, "three_lowest_branches_share_of_lambda_percent": 26, "most_strongly_coupled_share_of_the_zone_that_gives_half_of_lambda_percent": 40, "superconducting_temperature_K": 0.5, "superconducting_temperature_at_other_mu_star_K": {"0.10": 0.96, "0.16": 0.21}, "superconducting_temperature_anisotropic_K": 0.6, "superconducting_temperature_by_mcmillans_formula_K": 0.55, "superconducting_temperature_by_allen_and_dynes_formula_K": 0.56, "superconducting_gap_meV": 0.075, "london_penetration_depth_nm": 59, "coherence_length_nm": 760, "sommerfeld_coefficient_with_phonon_enhancement_mJ_per_K2_per_mol_of_formula_units": 7.9, "states_of_both_spins_at_fermi_level_per_eV_per_atom": 0.77, "plasma_energy_eV": 4.0, "root_mean_square_fermi_speed_1e6_m_per_s": 0.4, "coupling_weighted_logarithmic_mean_phonon_energy_meV": 11, "coupling_weighted_root_mean_square_phonon_energy_meV": 12, "lambda_times_mean_square_phonon_energy_meV2": 68, "phonon_energy_below_which_half_of_lambda_lies_meV": 12, "highest_phonon_energy_meV": 24}, "measured": ["Measured: superconducting temperature 0.7 K (C15)."], "ground_state": {"method": "r²SCAN", "program": "dft", "energy_above_hull_meV_per_atom": 0, "magnetic_order": "none"}, "notes_on_the_results": {"notes": ["The values aren't for the structure given, but for the one to which it relaxes again in PBEsol without spin–orbit coupling, where its volume is 2.5% smaller.", "The density of states is averaged over much less than 0.1 eV, and a mean over that range differs from it.", "The anisotropic transition temperature is from equations that let the gap vary over the Fermi surface, and follow the density of states away from the Fermi level. At a quarter of that temperature, the middle 90% of the states at the Fermi level have gaps of 0.060 to 0.108 meV, a spread of 55% of their mean. With a transition under 1 K, that spread is unsure, and isn't among the values.", "With an eighth of the points on the mesh for the Fermi surface, λ comes out 2% higher, and the transition within 0.1 K. The full mesh's density of states is within 3% of the converged one. The phonons' own mesh wasn't refined. At q = (0.5, 0.5, 0.5) in the reciprocal axes of the cell that is given, where a distortion would double the primitive cell, the phonons are merely interpolated, so an instability there could be missed."]}, "run_times": {"this_property": ["PBEsol single point, 2 runs (6 atoms): 4 s (4×4×4 k-mesh) and 6 s (9×9×9 k-mesh) on 4 vCPUs (AMD EPYC).", "PBEsol relaxation (6 atoms, 7×7×7 k-mesh, 5 steps): 6 s on 4 vCPUs (AMD EPYC).", "PBEsol+SOC DFPT electron–phonon coupling with its ground state, Boltzmann resistivity and Eliashberg equations (6 atoms, 432 k-points, 16-point q-mesh, 8,192-point fine k- and q-mesh): 25 min on 60 vCPUs (Intel Xeon).", "Together these used 25 vCPU-hours."]}}